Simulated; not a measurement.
{"formula": "MgCo2Si", "space_group": "P4/mmm", "property": "surface energy and work function", "of": {"face": "(1 0 0)", "termination": "half a plane of MgSi, with 2 Co at 1.39 Å beneath it as cut"}, "method": {"name": "r²SCAN on a slab", "program": "dft", "known_error": "In our r²SCAN tests on four faces of Fe and Ni, work functions were 0.25 to 1.0 eV too low, and Fe's mean surface energy matched measurement; other magnets' are untested."}, "notes": ["The slab was started in the crystal's magnetic order, and no other was tried at the face.", "The surface stress is rough: in our test on one face of a metal, it went from 0.8 to 1.9 N/m with the mesh and the thickness.", "The moments are sizes, for each element's outermost atoms, however deep those lie. Each is within a sphere whose radius is about 0.4 of its atom's shortest bond, so a change in that bond at the face changes the value by that alone.", "The cut leaves half of one plane on each side, and a face that ends in a whole plane can have very different values.", "The cut breaks 23.6 Co–Si (2.35 Å), 23.6 Mg–Co (2.63 Å), 11.8 Co–Co (2.78 Å) and 11.8 Mg–Mg (2.78 Å) bonds per nm², for the two new faces together.", "The slab is bare and stoichiometric. A learned potential (PET-OMat) chose its cut and starting positions, from which r²SCAN relaxed it. A reconstruction may have been missed, and no other thickness was tried.", "The remaining notes are on the crystal's structure and ground state.", "r²SCAN puts the magnetic metals Cr, Fe and Co too low in energy beside many of their compounds, so one that has been made can seem unstable, most of all where that element is among its competing phases.", "r²SCAN can give a metal moments that are too large, or that the real one lacks, and can choose the wrong order."], "structure": {"cell": {"a": 2.782, "c": 6.083}, "sites": [["Mg", "1a", 0, 0, 0], ["Co", "2h", 0.5, 0.5, 0.288], ["Si", "1b", 0, 0, 0.5]], "relaxed_in": "r²SCAN", "starting_structure": "a calculated one from the Alexandria database", "slab": {"atoms": 32, "thickness_A": 11.1, "surface_cell": {"a": 5.56, "b": 6.08, "gamma": 90.0}}}, "values": {"surface_energy_J_per_m2": 2.2, "work_function_eV": 3.59, "tensile_surface_stress_averaged_over_directions_N_per_m": 1.8, "outer_atoms_move_out_from_slab_middle_A": {"Mg": 0.03, "Si": -0.14}, "moment_within_spheres_of_topmost_atoms_μB": {"Co": 1.17}, "their_moment_within_spheres_in_the_crystal_μB": {"Co": 0.65}}, "ground_state": {"method": "r²SCAN", "program": "dft", "energy_above_hull_meV_per_atom": 60, "magnetic_order": "antiferromagnetic"}, "notes_on_the_results": {"notes": ["Another cut of this face gives 2.43 J/m², as the mean of its two sides.", "Another cut of this face gives 2.28 J/m²."]}, "run_times": {"this_property": ["The learned potential PET-OMat, first guess at the structure, which DFT may not use (8 atoms): 9 s on 4 vCPUs (Intel Xeon).", "The learned potential PET-OMat, screening and relaxations of candidate slabs, 3 runs (at most 96 atoms): from 23 s (1 face) to 2.7 min (14 faces) on 16 vCPUs, summing to 3.5 min.", "r²SCAN relaxation in a fixed cell, 6 runs (spin-polarised, cell with vacuum): from 18 s (16 atoms, 100 k-points, 4 steps) to 81 s (32 atoms, 42 k-points, 5 steps) on 16 vCPUs (AMD EPYC), summing to 4.9 min.", "r²SCAN single point, 9 runs (spin-polarised): from 11 s (8 atoms, 2,156 k-points) to 94 s (32 atoms, 90 k-points, cell with vacuum) on 16 vCPUs (AMD EPYC), summing to 6.2 min.", "Together these used 3.9 vCPU-hours.", "These runs were for 6 cuts of its faces together."]}}